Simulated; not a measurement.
{"formula": "NbPtAl", "space_group": "P6_3/mmc", "property": "Bader charges", "method": {"name": "r²SCAN, with Bader's analysis of the density", "program": "our DFT code", "known_error": "In our tests on over 100 crystals, our DFT code's and VASP's mean charges of an element differed by 0.01 e in the median, and by about 0.3 e at most, in perchlorates, where our DFT code's match a calculation with all the electrons."}, "notes": ["A Bader charge is not an oxidation state: in a salt it's usually smaller, and in an alloy it also counts how the atoms share the space.", "Our own script averages the atoms' charges, and gives any maximum of the density on a bond between two like atoms of a non-metal or metalloid to those atoms.", "Electrons between the atoms, as in an electride, count as an atom's unless the density has a maximum there.", "The values leave out spin–orbit coupling."], "values": {"mean_charges_e": {"Nb": 0.98, "Pt": -2.69, "Al": 1.71}, "mean_basin_volumes_Å3": {"Nb": 14.3, "Pt": 26.2, "Al": 6.9}}, "structure": {"cell": {"a": 4.478, "c": 5.457}, "sites": [["Nb", "2a", 0, 0, 0], ["Pt", "2c", "1/3", "2/3", 0.25], ["Al", "2d", "1/3", "2/3", 0.75]], "relaxed_in": "r²SCAN", "starting_structure": "a calculated one from the Alexandria database"}, "ground_state": {"method": "r²SCAN", "program": "our DFT code", "energy_above_hull_meV_per_atom": 58, "magnetic_order": "none"}, "run_times": {"this_property": ["Our DFT code, r²SCAN single point with Bader charges (6 atoms, 1,089 k-points): 15 s on 4 vCPUs (AMD EPYC)."]}}